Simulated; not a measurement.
{"formula": "Cu2CdGeTeSe3", "space_group": "Cm", "property": "second-order optical susceptibility", "method": {"name": "r²SCAN perturbation theory to third order, for the electrons at low frequency with the ions held, on the structure from r²SCAN+rVV10", "program": "The DFT code, with our own scripts for the figures over directions", "known_error": "The error of these figures isn't known, since our tests against measurement counted no such run."}, "notes": ["The response has local fields but no excitons, and keeps r²SCAN's own gap, which is about 0.2 eV on its k-mesh, though a mesh can miss the band edges.", "Copper's filled 3d levels lie too high in r²SCAN, which often makes the gap far too narrow, so the electrons' response may be several times too large.", "If spin–orbit coupling, which this response leaves out, makes the real gap narrower than r²SCAN's is without it, the electrons' response is probably larger, and if it closes or inverts the gap these values don't hold.", "The remaining notes are on the crystal's structure and ground state.", "The ground state's two gaps alone don't show whether spin–orbit coupling has inverted the bands.", "r²SCAN+rVV10 puts Cu's and Ag's filled d levels too high, so such a compound's gap is typically 0.6 to 1.1 eV too narrow, and can close."], "caution": "Some of these results are doubtful; see the notes after them.", "structure": {"cell": {"a": 8.29, "b": 8.259, "c": 6.937, "beta": 125.91}, "sites": [["Cu", "4b", 0, 0.2365, 0], ["Cd", "2a", 0.4921, 0, 0.4749], ["Ge", "2a", 0.978, 0, 0.4824], ["Te", "2a", 0.3632, 0, 0.7678], ["Se", "2a", 0.8868, 0, 0.7536], ["Se", "4b", 0.3545, 0.2704, 0.2157]], "relaxed_in": "r²SCAN+rVV10", "starting_structure": "a calculated one from the Open Quantum Materials Database"}, "values": {"powder_d_pm_per_V": null, "largest_d_with_pump_and_harmonic_polarised_alike_pm_per_V": null}, "ground_state": {"method": "r²SCAN+rVV10", "program": "dft", "energy_above_hull_meV_per_atom": 17, "magnetic_order": "none"}, "notes_on_the_results": {"notes": ["This run failed a check, so its figures are only in these notes, as calculated, and aren't given as values. In r²SCAN+rVV10 the gap is only 0.14 eV, under our limit of 0.3 eV, below which a response of third order may be far off. In r²SCAN+rVV10 the least direct gap is only 0.14 eV, under our limit of 0.7 eV, below which a response of third order depends strongly on the gap, and may not be converged.", "d = χ⁽²⁾/2 in pm/V, with x along a, y along b and z normal to both: d₃₂ = −881, d₃₁ = +455, d₁₂ = −292, d₁₁ = −68.6, d₃₃ = −54.0, d₁₃ = −18.1, and symmetry gives the rest.", "Kurtz and Perry's root mean square over orientations, as for a powder, is 637 pm/V. With the pump and its harmonic polarised alike, d reaches 1066 pm/V, at θ = 56° from z and φ = 81° from x.", "The electrons' refractive index at low frequency is 3.491 for light polarised along a; 3.572 along b; 3.775 at θ = 1° from z and φ = 180° from x (x lies along a, and z is normal to a and b). Miller's ratio, the powder's d over the cube of the mean susceptibility of 12.1, is 0.363 pm/V. The run bounds its own numerical error at 2.66 pm/V in an entry of d."]}, "run_times": {"this_property": ["r²SCAN DFPT Raman tensors and χ⁽²⁾ with their ground state (8 atoms, 4×4×4 k-mesh, 448-point k-mesh for the density and further k-points of its own for the field's response): 27 min on 16 vCPUs (AMD EPYC)."]}}